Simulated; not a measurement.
{"formula": "Sc6PtSb2", "space_group": "P-62m", "property": "orbital make-up of the electronic states", "method": {"name": "r²SCAN, with Löwdin's projections of the states", "program": "our DFT code", "known_error": "In our tests on 61 crystals, our DFT code and VASP agreed within 0.05 eV on a centre and 1 point on a share nine times in ten, but another choice of orbitals often changes a share by 10 to 60% of itself, and typically moves a centre by 0.1 eV, or by 0.3 for an early metal's d and 0.7 for a metal's p."}, "notes": ["Our DFT code projects the states on free atoms' orbitals, made orthogonal by Löwdin's method, and our own script averages over energy, so counts and shares are approximate.", "A shell's centre is the mean energy of the middle 80% of its filled states, over all its element's atoms, and its marks are the means around their 10% and 90% points. Its count includes its share of the bonds, so a formally empty shell has one too.", "Energies are from the Fermi level, and states are counted down to −12 eV, or −17 for Sc 3d, Sb 5s and Sb 5p. A shell may have gaps between its marks, so its centre is a mean and needn't be a level. Weight in a distant band can pull a mark far out, and the centre too.", "Densities of states are of both spins, and are converged to about 5%, except beside narrow peaks and in dips. Those at the Fermi level are averaged over about 0.1 eV, so beside a steep edge they take in its tail.", "The rest of the states lies in shells that aren't named, such as most elements' outer s, or in no orbital, as between the atoms. Most metals' empty p shells aren't projected on, so their neighbours' counts and shares take in part of that weight.", "The d shell of Sc is wide enough to take in part of the neighbours' states, so its weight in the filled states and at the Fermi level can be too high.", "These states are calculated without spin–orbit coupling, which would split Pt 5d and Sb 5p.", "The remaining notes are on the crystal's structure and ground state.", "r²SCAN can give a metal moments that are too large, or that the real one lacks, and can choose the wrong order."], "structure": {"cell": {"a": 7.725, "c": 3.93}, "sites": [["Sc", "3f", 0.3978, 0, 0], ["Sc", "3g", 0.7573, 0, 0.5], ["Pt", "1a", 0, 0, 0], ["Sb", "2d", "1/3", "2/3", 0.5]], "relaxed_in": "r²SCAN", "starting_structure": "a calculated one from the Open Quantum Materials Database"}, "values": {"filled_shells": {"Sc 3d": {"electrons_per_atom": 1.9, "centre_eV": -1.8, "lower_mark_eV": -4.7, "upper_mark_eV": -0.3}, "Pt 5d": {"electrons_per_atom": 8.9, "centre_eV": -3.97, "lower_mark_eV": -4.5, "upper_mark_eV": -3.5}, "Sb 5s": {"electrons_per_atom": 1.6, "centre_eV": -10.17, "lower_mark_eV": -10.7, "upper_mark_eV": -8.2}, "Sb 5p": {"electrons_per_atom": 4.1, "centre_eV": -3.44, "lower_mark_eV": -4.8, "upper_mark_eV": -1.7}}, "states_at_the_fermi_level_per_eV_per_atom": 0.68, "mean_states_per_eV_per_atom_in_ranges_from_the_fermi_level": {"−1.5 to 0 eV": 0.69, "−0.3 to 0 eV": 0.57, "0 to 0.3 eV": 1.01, "0 to 1.5 eV": 1.04}, "shares_at_the_fermi_level_percent": {"Sc 3d": 84, "Pt 5d": 2, "Sb 5p": 2, "the rest": 12}, "states_at_the_fermi_level_per_eV_per_atom_of_its_element": {"Sc 3d": 0.85, "Pt 5d": 0.14, "Sb 5s": 0.008, "Sb 5p": 0.058}}, "ground_state": {"method": "r²SCAN", "program": "our DFT code", "energy_above_hull_meV_per_atom": 20, "magnetic_order": "ferromagnetic"}, "notes_on_the_results": {"notes": ["Within 1.5 eV of the Fermi level the density of states, per eV and atom and averaged over about 0.1 eV, is highest (1.44) at +1.45 eV. Within 1.5 eV of the Fermi level it is lowest (0.49) at −0.25 eV."]}, "run_times": {"this_property": ["Our DFT code, r²SCAN single point with density of states (9 atoms, 324 k-points, 1,700-point k-mesh for the density of states, spin-polarised): 59 s on 16 vCPUs (AMD EPYC)."]}}